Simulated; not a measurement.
{"formula": "Rb2KGdCl6", "space_group": "Fm-3m", "property": "magnetic ground state among collinear orders", "method": {"name": "r²SCAN+rVV10", "program": "dft", "known_error": "On compounds whose moments are Gd's in our tests, it told rightly whether a magnet has a net moment or is an antiferromagnet in 74 of 88, and gave a net moment to 14 of the 68 antiferromagnets. Its competing phases and elements may have used any of our builds. Put on one zero, their energies agreed within 0.13 meV per atom in nine of ten, but about one magnetic run in fifty ended in another state."}, "notes": ["The moments are spins alone, and a site's is that within a sphere whose radius is about 0.4 of its atom's shortest bond.", "The gap of a halide in r²SCAN+rVV10 is typically 25 to 35% too narrow, by our tests."], "caution": "Some of these results are doubtful; see the notes after them.", "values": {"magnetic_order": "ferromagnetic", "kind_of_order_is_decided_in_this_method": false, "net_moment_μB_per_formula_unit": 7.0, "magnetisation_T": 0.24, "site_moments_μB": {"Gd": 6.94}}, "structure": {"cell": {"a": 11.081}, "sites": [["Rb", "8c", 0.25, 0.25, 0.25], ["K", "4a", 0, 0, 0], ["Gd", "4b", 0.5, 0.5, 0.5], ["Cl", "24e", 0.2619, 0, 0]], "relaxed_in": "r²SCAN+rVV10", "starting_structure": "a calculated one from the Materials Project"}, "ground_state": {"method": "r²SCAN+rVV10", "program": "dft", "energy_above_hull_meV_per_atom": 72}, "notes_on_the_results": {"notes": ["The magnetic order is undecided, since the lowest states are too close to rank with confidence. One of them has opposed spins and no net moment, and the values are for another. The spins lie 7.8 Å or more apart and hardly couple, so they would be paramagnetic at all but the lowest temperatures.", "This is the lowest state found from three collinear starts. With the full k-points, and relaxed only where that promised a gain, the best other state, in which the share of Gd–Gd pairs that are opposed is half at 7.84 Å, lies within 0.1 meV per Gd of it."]}}